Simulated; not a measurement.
{"formula": "GaMo4S8", "space_group": "F-43m", "property": "cell", "units": {"volume": "Å³ per atom", "a": "Å"}, "notes": ["The measured volume is a single paper's, mostly at room temperature, and other papers' can differ from it by 1 or 2%.", "A calculated cell leaves out zero-point and thermal expansion, unless its method names them.", "The starting structure is a measured one from the Crystallography Open Database, with 13 atoms in the primitive cell.", "The ground states with a U are in PBE+U (U = 4.38 eV on Mo).", "Each ground state has the lowest of a few collinear magnetic orders, which needn't be the real crystal's.", "A method without structure_from relaxed the crystal itself. Its time sums all of its runs on this crystal, with any search of magnetic orders. A method with structure_from starts from that ground state, whose runs its time leaves out, and so does one with relaxed_again_from, which then relaxes the crystal by its own method. Runs on elements and free atoms, which many crystals share, are mostly left out too. Machines differ, so like runs' times can differ severalfold. K-points are counted before symmetry."], "notes_on_several_methods": [{"methods": ["LDA", "AM05", "BLYP", "PBE", "PBEsol", "revPBE", "RPBE", "BEEF-vdW", "optB86b-vdW", "optB88-vdW", "PBE+D3", "rev-vdW-DF2", "revPBE+D3", "rVV10", "vdW-DF-cx", "vdW-DF3-opt2", "OFR2", "revTPSS"], "note": "The ground state's runs didn't search the filling of the open d or f shell, so a state of lower energy, perhaps with a gap, may have been missed."}], "calculated": {"the local density approximation": [{"method": "LDA", "program": "our DFT code", "values": {"volume": 16.97, "a": 9.592}, "magnetic_order": "ferromagnetic, undecided", "vCPU_hours": 0.31, "longest_run": "Our DFT code, LDA single point (13 atoms, 6×6×6 k-mesh, spin-polarised, light settings): 23 s on 4 vCPUs (AMD EPYC)"}], "GGAs": [{"method": "AM05", "program": "VASP 6.6.1", "values": {"volume": 17.41, "a": 9.674}, "magnetic_order": "ferromagnetic, undecided"}, {"method": "BLYP", "program": "our DFT code", "values": {"volume": 19.42, "a": 10.032}, "magnetic_order": "ferromagnetic, undecided", "vCPU_hours": 1.0, "longest_run": "Our DFT code, BLYP single point with band energies (13 atoms, 7×7×7 k-mesh, bands at 17 k-points, spin-polarised): 35 s on 16 vCPUs (AMD EPYC)"}, {"method": "PBE", "program": "VASP 6.6.1", "values": {"volume": 18.2, "a": 9.818}, "magnetic_order": "ferromagnetic"}, {"method": "PBE", "program": "our DFT code", "values": {"volume": 18.17, "a": 9.813}, "magnetic_order": "ferromagnetic", "vCPU_hours": 0.67, "longest_run": "Our DFT code, PBE relaxation (13 atoms, 192 k-points, spin-polarised, 5 steps): 22 s on 16 vCPUs (Intel Xeon)"}, {"method": "PBEsol", "program": "our DFT code", "values": {"volume": 17.36, "a": 9.665}, "magnetic_order": "ferromagnetic, undecided", "vCPU_hours": 0.15, "longest_run": "Our DFT code, PBEsol single point (13 atoms, 432 k-points, spin-polarised): 13 s on 4 vCPUs (AMD EPYC)"}, {"method": "PBEsol", "program": "VASP 6.6.1", "values": {"volume": 17.38, "a": 9.668}, "magnetic_order": "ferromagnetic, too faint to trust"}, {"method": "revPBE", "program": "our DFT code", "values": {"volume": 18.57, "a": 9.885}, "magnetic_order": "ferromagnetic, undecided", "vCPU_hours": 0.95, "longest_run": "Our DFT code, revPBE relaxation (13 atoms, 192 k-points, spin-polarised, 6 steps): 43 s on 16 vCPUs (AMD EPYC)"}, {"method": "RPBE", "program": "our DFT code", "values": {"volume": 18.73, "a": 9.913}, "magnetic_order": "ferromagnetic, undecided", "vCPU_hours": 0.7, "longest_run": "Our DFT code, RPBE single point with band energies (13 atoms, 7×7×7 k-mesh, bands at 7 k-points, spin-polarised): 25 s on 4 vCPUs (AMD EPYC)"}], "GGAs with dispersion forces": [{"method": "BEEF-vdW", "program": "VASP 6.6.1", "values": {"volume": 18.43, "a": 9.859}, "magnetic_order": "ferromagnetic, undecided"}, {"method": "optB86b-vdW", "program": "VASP 6.6.1", "values": {"volume": 17.8, "a": 9.745}, "magnetic_order": "ferromagnetic"}, {"method": "optB88-vdW", "program": "VASP 6.6.1", "values": {"volume": 18.18, "a": 9.814}, "magnetic_order": "ferromagnetic"}, {"method": "PBE+D3", "program": "our DFT code", "values": {"volume": 17.44, "a": 9.679}, "magnetic_order": "ferromagnetic", "vCPU_hours": 0.58, "longest_run": "Our DFT code, PBE+D3 relaxation (13 atoms, 200 k-points, spin-polarised, 6 steps): 17 s on 16 vCPUs (AMD EPYC)"}, {"method": "rev-vdW-DF2", "program": "VASP 6.6.1", "values": {"volume": 17.83, "a": 9.75}, "magnetic_order": "ferromagnetic"}, {"method": "revPBE+D3", "program": "our DFT code", "values": {"volume": 17.07, "a": 9.611}, "magnetic_order": "ferromagnetic", "vCPU_hours": 0.58, "longest_run": "Our DFT code, revPBE+D3 single point (13 atoms, 6×6×6 k-mesh, spin-polarised, light settings): 21 s on 4 vCPUs (AMD EPYC)"}, {"method": "rVV10", "program": "VASP 6.6.1", "values": {"volume": 18.55, "a": 9.88}, "magnetic_order": "ferromagnetic, undecided"}, {"method": "vdW-DF-cx", "program": "VASP 6.6.1", "values": {"volume": 17.53, "a": 9.696}, "magnetic_order": "ferromagnetic"}, {"method": "vdW-DF2", "program": "VASP 6.6.1", "values": {"volume": 19.8, "a": 10.098}, "magnetic_order": "ferromagnetic, undecided"}, {"method": "vdW-DF3-opt2", "program": "VASP 6.6.1", "values": {"volume": 17.74, "a": 9.735}, "magnetic_order": "ferromagnetic"}], "meta-GGAs": [{"method": "LAK", "program": "VASP 6.6.1", "values": {"volume": 18.89, "a": 9.941}, "magnetic_order": "ferromagnetic, undecided"}, {"method": "MS2", "program": "VASP 6.6.1", "values": {"volume": 17.93, "a": 9.769}, "magnetic_order": "ferromagnetic, undecided"}, {"method": "OFR2", "program": "VASP 6.6.1", "values": {"volume": 17.68, "a": 9.724}, "magnetic_order": "ferromagnetic, undecided"}, {"method": "revTPSS", "program": "VASP 6.6.1", "values": {"volume": 17.81, "a": 9.747}, "magnetic_order": "ferromagnetic, undecided"}, {"method": "r²SCAN", "program": "our DFT code", "values": {"volume": 18.04, "a": 9.79}, "magnetic_order": "ferromagnetic, undecided", "vCPU_hours": 1.4, "H100_GPU_hours": 0.0011, "longest_run": "Our DFT code, r²SCAN single point with band energies (13 atoms, 192 k-points, bands at 13 k-points, spin-polarised): 1.8 min on 4 vCPUs (AMD EPYC 7R43)"}, {"method": "r²SCAN", "program": "VASP 6.6.1", "values": {"volume": 18.07, "a": 9.794}, "magnetic_order": "ferromagnetic, undecided"}, {"method": "r²SCAN", "program": "ABINIT 10.8.3", "values": {"volume": 18.09, "a": 9.798}, "magnetic_order": "ferromagnetic, undecided"}, {"method": "r²SCAN+D3", "program": "our DFT code", "values": {"volume": 17.72, "a": 9.731}, "magnetic_order": "ferromagnetic, undecided", "vCPU_hours": 1.2, "longest_run": "Our DFT code, r²SCAN+D3 single point with band energies (13 atoms, 6×6×6 k-mesh, bands at 16 k-points, spin-polarised): 33 s on 16 vCPUs (AMD EPYC)"}, {"method": "r²SCAN+D4", "program": "our DFT code", "values": {"volume": 17.82, "a": 9.749}, "magnetic_order": "ferromagnetic, undecided", "vCPU_hours": 0.93, "longest_run": "Our DFT code, r²SCAN+D4 single point (13 atoms, 5×5×5 k-mesh, spin-polarised, light settings): 22 s on 4 vCPUs (AMD EPYC)"}, {"method": "r²SCAN+rVV10", "program": "our DFT code", "values": {"volume": 17.82, "a": 9.749}, "magnetic_order": "ferromagnetic, undecided", "vCPU_hours": 1.1, "longest_run": "Our DFT code, r²SCAN+rVV10 single point with band energies (13 atoms, 243 k-points, bands at 16 k-points, spin-polarised): 33 s on 16 vCPUs (AMD EPYC)"}, {"method": "r²SCAN-L", "program": "VASP 6.6.1", "values": {"volume": 18.12, "a": 9.803}, "magnetic_order": "ferromagnetic, undecided"}, {"method": "SCAN", "program": "VASP 6.6.1", "values": {"volume": 17.97, "a": 9.776}, "magnetic_order": "ferromagnetic, undecided"}], "functionals with a Hubbard U": [{"method": "PBE+U", "program": "our DFT code", "values": {"volume": 21.39, "a": 10.361}, "magnetic_order": "ferrimagnetic", "vCPU_hours": 6.3, "longest_run": "Our DFT code, PBE+U relaxation (26 atoms, 72 k-points, spin-polarised, 8 steps): 3.1 min on 16 vCPUs (AMD EPYC)"}], "hybrid functionals": [{"method": "B3LYP", "program": "our DFT code", "values": {"volume": 18.79, "a": 9.923}, "magnetic_order": "ferromagnetic", "vCPU_hours": 18, "longest_run": "Our DFT code, B3LYP single point, with its SCF unconverged (26 atoms, 32 k-points, spin-polarised): 16 min on 32 vCPUs (Intel Xeon)"}, {"method": "HSE06", "program": "our DFT code", "values": {"volume": 17.76, "a": 9.739}, "magnetic_order": "ferromagnetic", "vCPU_hours": 16, "longest_run": "Our DFT code, HSE06 single point (26 atoms, 32 k-points, spin-polarised): 11 min on 32 vCPUs (AMD EPYC)"}, {"method": "HSE06", "program": "VASP 6.6.1", "values": {"volume": 17.76, "a": 9.738}, "magnetic_order": "ferromagnetic, undecided"}, {"method": "HSE06+D3", "program": "our DFT code", "values": {"volume": 16.98, "a": 9.593}, "magnetic_order": "ferromagnetic", "vCPU_hours": 6.9, "longest_run": "Our DFT code, HSE06+D3 relaxation (13 atoms, 4×4×4 k-mesh, spin-polarised, 8 steps): 3.4 min on 16 vCPUs (Intel Xeon)"}, {"method": "HSEsol", "program": "our DFT code", "values": {"volume": 17.27, "a": 9.648}, "magnetic_order": "ferromagnetic, undecided", "vCPU_hours": 28, "longest_run": "Our DFT code, HSEsol relaxation (26 atoms, 32 k-points, spin-polarised, 6 steps): 23 min on 32 vCPUs (AMD EPYC)"}, {"method": "PBE0", "program": "our DFT code", "values": {"volume": 17.76, "a": 9.739}, "magnetic_order": "ferromagnetic", "vCPU_hours": 17, "longest_run": "Our DFT code, PBE0 single point (26 atoms, 32 k-points, spin-polarised): 13 min on 32 vCPUs (AMD EPYC)"}, {"method": "r²SCAN0", "program": "our DFT code", "values": {"volume": 17.75, "a": 9.737}, "magnetic_order": "ferromagnetic, undecided", "vCPU_hours": 14, "longest_run": "Our DFT code, r²SCAN0 single point (26 atoms, 32 k-points, spin-polarised): 6.7 min on 32 vCPUs (AMD EPYC)"}, {"method": "r²SCANh", "program": "our DFT code", "values": {"volume": 17.93, "a": 9.769}, "magnetic_order": "ferromagnetic, undecided", "vCPU_hours": 13, "longest_run": "Our DFT code, r²SCANh single point (26 atoms, 32 k-points, spin-polarised): 8.9 min on 32 vCPUs (Intel Xeon)"}]}}